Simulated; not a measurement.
{"subject": "a clean grain boundary", "material": "Ag (fcc)", "boundary": "Σ5 (210)[001] symmetric tilt boundary", "method": "Plane-wave PAW DFT in our DFT code, at 0 K, without vibrations or spin–orbit coupling. The cell is a periodic bicrystal of 116 atoms, with two equivalent boundaries about 14 Å apart. r²SCAN relaxed its atoms (to 0.01 eV/Å, from a shaken start in place of the program's test for saddles) and its third vector, with the other two held at r²SCAN's bulk lattice. The boundary's energy is the bicrystal's excess over the perfect crystal, on the same k-points in the plane. The work of separation is the energy to part one boundary into two faces in the same repeat, so it has no plastic work and no larger reconstruction. The faces are as the cut leaves them, and may keep part of the boundary. r²SCAN relaxed the faces on a coarser mesh, and their energy is on the bicrystal's. The values in PBEsol and RPBE are single points on r²SCAN's structures, scaled evenly to each method's own bulk volume. The bicrystal's mesh has 48 k-points, a Gaussian smearing of 0.15 eV is extrapolated to none, and the smooth cutoff's middle is 450 eV in r²SCAN, 450 eV in PBEsol and 450 eV in RPBE. The search for lower electronic states was on for these energies.", "search": "Potentials only proposed the structures. 2,314 trials, many with annealing, varied the grains' slide and the boundary's number of atoms, in repeats of up to 5 coincidence cells. Most ran on the learned potential NEP89, and the learned potential PET-MAD ranked the best. The first two searches, which were independent, ended on the same energy. r²SCAN relaxed 8 candidates, and this is the lowest that ended soundly, or the simplest within 0.003 J/m² plus 0.7% of it. The cut is the weakest that the potential found among 96 flat and wavy ones, with the two weakest compared in r²SCAN.", "lab_check": "This sort missed its lab check, of clean boundaries in metals. The median of three of our higher-energy boundaries stood for a polycrystal. The energies were measured hot, and ours are at 0 K. Works of separation are unchecked.", "our_tests": "These are of samples from all our crystals. Of 62 boundaries searched again, about three times as long and from other seeds, 4 fell by 3 to 5% in energy and no other by over 1%. In 30, grains 1.7 times as thick changed the energy by 1.3% on average (at most 6.5%), and the excess volume by 0.03 Å (10% of its mean). Relaxing 13 again, with no symmetry and the program's own tolerances and test for saddles, left 12 within 0.5%, while one grain of the other transformed. On six, VASP's r²SCAN was within 3% of our DFT code's in the work of separation, and in the energy within 4%, or 0.003 J/m² for a twin of 0.02.", "geometry": {"relation": "The upper grain is the lower one turned by 180° about the boundary's normal.", "disorientation_deg": 36.9, "lower_grain's_directions": {"x": "[001]", "y": "[1-20]"}, "r²SCAN_lattice_constants_A": [4.105, 4.105, 4.105], "in_series": ["symmetric tilt about [001], at 53.1° (the tilt angle, which is 0° on (100))", "symmetric tilt about [11-2], at 101.5° (the tilt angle, which is 0° on (1-10))", "the misorientation of the (310) twin, on other planes through [001], at 45.0° (the plane's inclination to (310))"]}, "boundary_energy_J_m2": {"r²SCAN": 0.581, "PBEsol": 0.707, "RPBE": 0.462}, "work_of_separation_J_m2": {"r²SCAN": 1.65, "PBEsol": 1.77, "RPBE": 0.93}, "agreement": "The methods agree on the sign of the boundary's energy, and span 42% of r²SCAN's value. The methods agree on the sign of the work of separation, and span 51% of r²SCAN's value.", "r²SCAN_form": {"about": "A bond joins atoms within 3.5 Å. An atom is disturbed if its nearest shells, of twelve or more atoms, lie, as a root mean square, over a tenth of the shortest bond from their places in either grain. A hole's radius is the distance from its middle to the nearest nucleus. Counts are for one boundary.", "excess_volume_A3_per_A2": 0.32, "repeat_in_coincidence_cells": 4, "repeat's_area_A2": 75.4, "the_boundary's_plane_is": "a glide plane", "disturbed_atoms_per_nm2": 31.8, "net_bonds_missing_per_nm2": 13.3, "bonds_cut_in_separation_per_nm2": 39.8, "shortest_distances_A": {"bicrystal": {"Ag–Ag": 2.69}, "bulk": {"Ag–Ag": 2.9}}, "roomiest_hole's_radius_A": {"bicrystal": 2.2, "bulk": 2.05}}, "r²SCAN_sites": {"about": "The 12 most disturbed of the boundary's unlike sites, and then the bulk's.", "columns": ["element", "height_over_the_boundary_A", "in_each_repeat", "bonds", "shortest_bond_A", "mean_bond_A", "voronoi_volume_A3", "bader_charge_e"], "rows": [["Ag", 0.77, 2, 12, 2.83, 3.05, 19.9, 0.02], ["Ag", 0.44, 4, 11, 2.7, 2.91, 18.0, -0.02], ["Ag", 0.56, 2, 10, 2.69, 2.81, 16.9, -0.04], ["Ag", 1.3, 4, 11, 2.72, 2.93, 18.6, 0.01], ["Ag", 1.29, 2, 12, 2.69, 3.0, 18.8, 0.02], ["Ag", 2.23, 4, 11, 2.79, 2.88, 17.6, -0.01], ["Ag", 2.45, 2, 11, 2.7, 2.87, 16.9, -0.02], ["Ag", 3.07, 2, 11, 2.75, 2.91, 18.6, 0.03], ["Ag", 2.21, 2, 12, 2.82, 2.94, 17.9, 0.0], ["Ag", 3.08, 4, 12, 2.84, 2.95, 18.0, 0.01], ["Ag", 4.0, 2, 12, 2.84, 2.92, 17.5, -0.01], ["Ag", 4.1, 4, 12, 2.79, 2.9, 17.3, 0.0], ["Ag", "bulk", null, 12, 2.9, 2.9, 17.3, 0.0]]}, "r²SCAN_other_forms": [{"repeat_in_coincidence_cells": 1, "boundary_energy_J_m2": 0.592, "excess_volume_A3_per_A2": 0.4}, {"repeat_in_coincidence_cells": 2, "boundary_energy_J_m2": 0.612, "excess_volume_A3_per_A2": 0.34}], "r²SCAN_structure": {"about": "The relaxed bicrystal, in Cartesian Å. One boundary lies at z = 13.62, and the other at about 0.", "cell": [[8.21, 0.0, 0.0], [0.0, 9.179, 0.0], [0.0, 0.0, 27.25]], "atoms": ["Ag 0.47 8.31 0.43", "Ag 5.67 8.31 0.44", "Ag 3.07 3.77 0.56", "Ag 7.18 5.92 0.77", "Ag 3.08 6.40 1.29", "Ag 1.12 1.72 1.30", "Ag 5.04 1.73 1.30", "Ag 3.08 9.09 2.21", "Ag 5.16 4.58 2.23", "Ag 1.00 4.59 2.23", "Ag 7.18 0.13 2.45", "Ag 0.97 7.33 3.07", "Ag 7.19 2.81 3.07", "Ag 5.18 7.33 3.08", "Ag 3.08 2.73 3.18", "Ag 7.18 5.53 4.00", "Ag 3.08 5.52 4.03", "Ag 1.07 0.91 4.10", "Ag 5.09 0.92 4.10", "Ag 5.14 3.68 4.96", "Ag 3.08 8.24 4.98", "Ag 1.02 3.68 4.98", "Ag 7.18 8.25 5.04", "Ag 1.03 6.43 5.86", "Ag 5.13 6.43 5.87", "Ag 7.19 1.83 5.87", "Ag 3.07 1.84 5.93", "Ag 3.09 4.60 6.78", "Ag 7.18 4.60 6.78", "Ag 1.03 9.17 6.84", "Ag 5.12 9.17 6.84", "Ag 5.14 2.75 7.70", "Ag 3.08 7.34 7.75", "Ag 1.02 2.76 7.75", "Ag 7.18 7.34 7.77", "Ag 1.03 5.52 8.59", "Ag 5.13 5.53 8.65", "Ag 7.19 0.91 8.65", "Ag 3.07 0.91 8.66", "Ag 3.12 3.67 9.52", "Ag 7.14 3.68 9.53", "Ag 5.13 8.25 9.60", "Ag 1.03 8.24 9.62", "Ag 5.13 1.86 10.45", "Ag 3.03 6.44 10.54", "Ag 1.02 1.78 10.55", "Ag 7.24 6.44 10.55", "Ag 1.03 4.46 11.18", "Ag 7.21 0.00 11.39", "Ag 3.05 0.01 11.40", "Ag 5.13 4.68 11.42", "Ag 3.17 2.86 12.32", "Ag 7.09 2.87 12.33", "Ag 5.13 7.37 12.34", "Ag 1.03 7.85 12.85", "Ag 5.14 0.82 13.06", "Ag 2.54 5.46 13.18", "Ag 7.74 5.46 13.19", "Ag 7.74 0.87 14.06", "Ag 2.54 0.87 14.07", "Ag 5.14 5.41 14.18", "Ag 1.03 3.26 14.40", "Ag 5.13 2.78 14.91", "Ag 7.09 7.46 14.92", "Ag 3.17 7.45 14.93", "Ag 5.13 0.09 15.83", "Ag 3.05 4.60 15.85", "Ag 7.21 4.59 15.86", "Ag 1.03 9.05 16.07", "Ag 7.24 1.85 16.70", "Ag 1.02 6.37 16.70", "Ag 3.03 1.85 16.71", "Ag 5.13 6.45 16.80", "Ag 1.03 3.65 17.63", "Ag 5.13 3.66 17.65", "Ag 7.14 8.27 17.72", "Ag 3.12 8.26 17.73", "Ag 3.07 5.50 18.59", "Ag 5.13 0.94 18.60", "Ag 7.19 5.50 18.60", "Ag 1.03 0.93 18.66", "Ag 7.18 2.75 19.48", "Ag 3.08 2.75 19.50", "Ag 1.02 7.35 19.50", "Ag 5.14 7.34 19.55", "Ag 5.12 4.58 20.41", "Ag 1.03 4.58 20.41", "Ag 7.18 0.01 20.47", "Ag 3.09 0.01 20.47", "Ag 3.07 6.43 21.32", "Ag 5.13 1.84 21.38", "Ag 7.19 6.42 21.38", "Ag 1.03 1.84 21.39", "Ag 7.18 3.66 22.21", "Ag 3.08 3.65 22.27", "Ag 1.02 8.27 22.27", "Ag 5.14 8.27 22.29", "Ag 5.09 5.51 23.15", "Ag 1.07 5.50 23.15", "Ag 3.08 0.93 23.22", "Ag 7.18 0.94 23.25", "Ag 3.08 7.32 24.07", "Ag 5.18 2.74 24.17", "Ag 7.19 7.40 24.18", "Ag 0.97 2.74 24.18", "Ag 7.18 4.72 24.80", "Ag 1.00 9.17 25.02", "Ag 5.16 9.17 25.02", "Ag 3.08 4.50 25.04", "Ag 5.04 6.32 25.95", "Ag 1.12 6.31 25.95", "Ag 3.08 1.81 25.96", "Ag 7.18 1.33 26.48", "Ag 3.07 8.36 26.69", "Ag 5.67 3.72 26.81", "Ag 0.47 3.72 26.82"]}, "run_times": ["search for the boundary's low forms, on the learned potential NEP89 (in LAMMPS) and the learned potential PET-MAD, 2 runs: 437 to 494 s each on 16 vCPUs (AMD EPYC).", "r²SCAN relaxation of the bulk, in our DFT code (1 atoms): 17 s on 16 vCPUs (AMD EPYC).", "r²SCAN relaxation of one form of the boundary, with single points of it and of the perfect crystal, in our DFT code, 3 runs (28 atoms): 89 to 132 s each on 8 vCPUs (AMD EPYC).", "r²SCAN relaxation of one form of the boundary, with single points of it and of the perfect crystal, in our DFT code, 2 runs (138 to 144 atoms): 225 to 338 s each on 32 vCPUs (AMD EPYC).", "r²SCAN relaxation of one form of the boundary, with single points of it and of the perfect crystal, in our DFT code, 3 runs (58 to 116 atoms): 218 to 426 s each on 16 vCPUs (AMD EPYC).", "search for the boundary's lowest vacancy and self-interstitial, on the search's potentials (116 atoms): 95 s on 16 vCPUs (AMD EPYC).", "r²SCAN relaxation of the boundary's supercell, in our DFT code, 4 runs (114 to 118 atoms): 39 to 107 s each on 16 vCPUs (AMD EPYC).", "search for the weakest cut, on the learned potential PET-MAD (116 atoms): 100 s on 16 vCPUs (AMD EPYC).", "r²SCAN relaxation and single point of the cleaved cell, in our DFT code, 2 runs (116 atoms): 578 to 622 s each on 32 vCPUs (AMD EPYC).", "r²SCAN single points of the bicrystal and the perfect crystal, in our DFT code (116 atoms): 664 s on 32 vCPUs (AMD EPYC).", "PBEsol relaxation of the bulk, in our DFT code (1 atoms): 20 s on 16 vCPUs (AMD EPYC).", "PBEsol single points of the bicrystal and the perfect crystal, in our DFT code, in which at least one calculation stopped for want of memory: 548 s on 16 vCPUs (AMD EPYC).", "PBEsol single points of the bicrystal and the perfect crystal, in our DFT code (116 atoms): 428 s on 32 vCPUs (AMD EPYC).", "PBEsol single point of the cleaved cell, in our DFT code (116 atoms): 350 s on 32 vCPUs (AMD EPYC).", "RPBE relaxation of the bulk, in our DFT code (1 atoms): 13 s on 16 vCPUs (AMD EPYC).", "RPBE single points of the bicrystal and the perfect crystal, in our DFT code, in which at least one calculation stopped for want of memory: 469 s on 16 vCPUs (AMD EPYC).", "RPBE single points of the bicrystal and the perfect crystal, in our DFT code (116 atoms): 458 s on 32 vCPUs (AMD EPYC).", "RPBE single point of the cleaved cell, in our DFT code (116 atoms): 305 s on 32 vCPUs (AMD EPYC).", "r²SCAN single points of the bicrystal and the perfect crystal, in our DFT code, 2 runs (28 to 58 atoms): 189 to 397 s each on 16 vCPUs (AMD EPYC)."]}